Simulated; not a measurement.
{"formula": "KHf2(AsO4)3", "space_group": "R-3c", "property": "relaxed structure and formation energy", "method": {"name": "r²SCAN", "program": "dft", "known_error": "On oxides and halides in our tests, it missed measured formation enthalpies by 0.07 eV per atom and volumes by 1% on average. Its competing phases and elements may have used any of our builds. Put on one zero, their energies agreed within 0.13 meV per atom in nine of ten, but about one magnetic run in fifty ended in another state."}, "notes": ["A learned potential took the relaxation's first steps, and DFT finished it. No distortion of lower symmetry was looked for, except any that an order of spins or orbitals brings, so the crystal may be unstable against one.", "The values with spin–orbit coupling rest on a further run, with no atom moved. All the others leave it out.", "The hull is built from a list of measured and predicted phases of these elements, in the same method. Most of those were relaxed by a learned potential and then loosely by DFT, which in a few left the potential's cell as it was.", "In our tests the cohesive energies of 22 transition metals missed by 0.4 eV per atom on average, and a compound carries its elements' errors in proportion.", "A label such as O1 counts that element's sites, in the structure's order.", "The formation energy is relative to bcc K, hcp Hf, black As (not its usual form) and O₂ molecules.", "Our list of phases has no other structure of this formula, so none was compared.", "The gap in r²SCAN is typically 20 to 30% too narrow, by our tests."], "values": {"formation_energy_eV_per_atom": -2.313, "energy_above_hull_meV_per_atom": 0, "cohesive_energy_eV_per_atom": 5.44, "band_gap_eV": 5.06, "gap_is_direct": true, "least_direct_gap_eV": 5.06, "density_g_per_cm3": 4.65, "volume_Å3_per_atom": 16.13, "magnetic_order": "none", "formation_energy_with_spin_orbit_eV_per_atom": -2.311, "band_gap_with_spin_orbit_eV": 5.07, "least_direct_gap_with_spin_orbit_eV": 5.07, "dimensions_of_bonding": 3, "is_polar": false, "nearest_neighbours_Å": {"As–O": 1.67, "Hf–O": 2.05, "K–O": 2.81}, "neighbours": {"K": "6 O at 2.81 Å", "Hf": "6 O (3 at 2.05 and 3 at 2.07 Å) [HfO₆ octahedron, angles 85 to 94°]", "As": "4 O (2 at 1.67 and 2 at 1.68 Å) [AsO₄ tetrahedron, angles 106 to 113°]", "O1": "1 As at 1.67 Å, 1 Hf at 2.07 Å (As–O–Hf 150°) and 1 K at 2.81 Å", "O2": "1 As at 1.68 Å and 1 Hf at 2.05 Å (As–O–Hf 150°)"}, "shortest_distances_of_other_pairs_Å": {"K–Hf": 3.59}, "lowest_mixture_of_other_formulas": [{"formula": "Hf2O(AsO4)2", "space_group": "C2/m", "share_of_atoms": 0.361, "formation_energy_eV_per_atom": -2.492, "structure_is_by_analogy": true}, {"formula": "K2Hf(AsO4)2", "space_group": "P-3", "share_of_atoms": 0.361, "formation_energy_eV_per_atom": -2.202, "structure_is_by_analogy": true}, {"formula": "HfAs2O7", "space_group": "P2_1/c", "share_of_atoms": 0.278, "formation_energy_eV_per_atom": -2.077, "structure_is_by_analogy": true}], "energy_above_that_mixture_meV_per_atom": -41}, "structure": {"cell": {"a": 9.08, "c": 24.404}, "sites": [["K", "6b", 0, 0, 0], ["Hf", "12c", 0, 0, 0.1473], ["As", "18e", 0.2846, 0, 0.25], ["O", "36f", 0.0282, 0.1906, 0.9058], ["O", "36f", 0.0438, 0.2048, 0.1945]], "relaxed_in": "r²SCAN", "before_relaxation": {"source": "a calculated one from the Materials Cloud three-dimensional crystals database, as copied in the data set Massive Atomic Diversity", "space_group": "R-3c", "cell": {"a": 9.133, "c": 24.409}, "sites": [["K", "6b", 0, 0, 0], ["Hf", "12c", 0, 0, 0.1468], ["As", "18e", 0.284, 0, 0.25], ["O", "36f", 0.0286, 0.1879, 0.9065], ["O", "36f", 0.044, 0.2034, 0.1931]]}}, "notes_on_the_results": {"notes": ["Through its 6 O, Hf shares corners with 6 As. Through its 4 O, As shares corners with 4 Hf. That count leaves out K.", "The relaxed crystal is itself among the listed phases, one built by analogy with a form of KZr₂As₃O₁₂.", "No moments survive from a start with parallel spins.", "The band gap is direct, at Γ."]}, "run_times": {"relaxation_and_ground_state": ["The learned potential PET-MAD, first guess at the structure, which DFT may not use (36 atoms): 14 s on 4 vCPUs (Intel Xeon).", "r²SCAN single point, 2 runs (36 atoms): 16 s (16 k-points, spin-polarised) and 21 s (4×4×4 k-mesh) on 4 vCPUs.", "r²SCAN relaxation (36 atoms, 16 k-points, 4 steps): 21 s on 4 vCPUs (Intel Xeon 6975P-C).", "r²SCAN single point with band energies (36 atoms, 16 k-points, bands at 30 k-points): 16 s on 16 vCPUs (AMD EPYC).", "r²SCAN single point with band energies (36 atoms, 16 k-points, bands at 3 k-points): 18 s on 4 vCPUs (AMD EPYC).", "r²SCAN single point (36 atoms, 16 k-points): 18 s on 4 vCPUs (AMD EPYC).", "r²SCAN+SOC single point with band energies (36 atoms, 16 k-points, bands at 8 k-points): 24 s on 16 vCPUs (AMD EPYC).", "Together these used 18 vCPU-minutes."]}}